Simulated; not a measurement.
{"formula": "LaV2Al20", "space_group": "Fd-3m", "property": "Raman spectrum", "method": {"name": "harmonic modes at Γ, from force constants by perturbation theory in r²SCAN", "program": "The DFT code, with our own scripts for the modes and their symmetries", "known_error": "In our tests on 8 metals, half of 23 measured Raman lines were met within 2.1%, but three were 13 to 15% off."}, "notes": ["The lines' areas aren't calculated.", "The k-points can move a metal's low modes far: in our tests a denser mesh raised one by half in one metal, and made a large imaginary one real in another."], "caution": "Some of these results are doubtful; see the notes after them.", "values": {"lines_allowed_by_symmetry": 16, "strongest_line_cm-1": null, "strongest_line_percent_of_area": null, "strongest_line_efficiency_1e-9_per_cm_per_sr": null, "total_efficiency_1e-9_per_cm_per_sr": null, "lines": [{"frequency_cm-1": 115, "symmetry": "T2g", "kinetic_energy_and_motion": "La 92%"}, {"frequency_cm-1": 161, "symmetry": "Eg", "kinetic_energy_and_motion": "Al 100%"}, {"frequency_cm-1": 174, "symmetry": "T2g", "kinetic_energy_and_motion": "Al 97%"}, {"frequency_cm-1": 199, "symmetry": "T2g", "kinetic_energy_and_motion": "Al 98%"}, {"frequency_cm-1": 209, "symmetry": "Eg", "kinetic_energy_and_motion": "Al 100%"}, {"frequency_cm-1": 228, "symmetry": "T2g", "kinetic_energy_and_motion": "Al 98%"}, {"frequency_cm-1": 259, "symmetry": "T2g", "kinetic_energy_and_motion": "Al 98%"}, {"frequency_cm-1": 270, "symmetry": "A1g", "kinetic_energy_and_motion": "Al 100%"}, {"frequency_cm-1": 287, "symmetry": "Eg", "kinetic_energy_and_motion": "Al 100%"}, {"frequency_cm-1": 304, "symmetry": "A1g", "kinetic_energy_and_motion": "Al 100%"}, {"frequency_cm-1": 307, "symmetry": "T2g", "kinetic_energy_and_motion": "Al 100%"}, {"frequency_cm-1": 312, "symmetry": "T2g", "kinetic_energy_and_motion": "Al 100%"}, {"frequency_cm-1": 330, "symmetry": "Eg", "kinetic_energy_and_motion": "Al 100%"}, {"frequency_cm-1": 331, "symmetry": "T2g", "kinetic_energy_and_motion": "Al 100%"}, {"frequency_cm-1": 370, "symmetry": "A1g", "kinetic_energy_and_motion": "Al 100%"}, {"frequency_cm-1": 406, "symmetry": "T2g", "kinetic_energy_and_motion": "Al 100%"}], "optical_modes_by_where_symmetry_allows_them": {"Raman": "3A1g + 4Eg + 9T2g", "infrared": "12T1u", "neither Raman nor infrared": "A1u + A2g + 5A2u + 6Eu + 6T1g + 8T2u"}}, "structure": {"origin_choice": 2, "cell": {"a": 14.488}, "sites": [["La", "8a", 0.125, 0.125, 0.125], ["V", "16d", 0.5, 0.5, 0.5], ["Al", "16c", 0, 0, 0], ["Al", "48f", 0.4874, 0.125, 0.125], ["Al", "96g", 0.0584, 0.0584, 0.3268]], "relaxed_in": "r²SCAN", "starting_structure": "a measured one from the Crystallography Open Database"}, "ground_state": {"method": "r²SCAN", "program": "dft", "energy_above_hull_meV_per_atom": 0, "magnetic_order": "none"}, "notes_on_the_results": {"notes": ["In r²SCAN the crystal has no gap, so any laser would be in resonance.", "A separate calculation of its harmonic spectrum, by frozen waves, found no imaginary mode at its own wavevectors."]}, "run_times": {"this_property": ["r²SCAN DFPT Γ-point phonons with their ground state (46 atoms, 5×5×5 k-mesh): 57 min on 16 vCPUs (AMD EPYC)."]}}